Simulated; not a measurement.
{"formula": "Na4Au2BiSb", "space_group": "Amm2", "property": "Bader charges", "method": {"name": "r²SCAN+rVV10, with Bader's analysis of the density", "program": "our DFT code", "known_error": "In our tests on over 100 crystals, our DFT code's and VASP's mean charges of an element differed by 0.01 e in the median, and by about 0.3 e at most, in perchlorates, where our DFT code's match a calculation with all the electrons."}, "notes": ["A Bader charge is not an oxidation state: in a salt it's usually smaller, and in an alloy it also counts how the atoms share the space.", "Our own script averages the atoms' charges, and gives any maximum of the density on a bond between two like atoms of a non-metal or metalloid to those atoms.", "The values leave out spin–orbit coupling.", "The remaining notes are on the crystal's structure and ground state.", "The ground state's two gaps alone don't show whether spin–orbit coupling has inverted the bands.", "Without spin–orbit coupling, the gap in r²SCAN+rVV10 of a compound of Pb, Bi or Po can be far wider than the real one, as it is in PbTe and Bi₂Te₃.", "With spin–orbit coupling a gap in r²SCAN+rVV10 is usually too narrow, unless the bands are inverted, so it needn't be nearer the real one than the gap without."], "structure": {"cell": {"a": 5.835, "b": 9.261, "c": 7.58}, "sites": [["Na", "4d", 0, 0.1777, 0], ["Na", "4e", 0.5, 0.1807, 0.3353], ["Au", "4c", 0.2495, 0, 0.6772], ["Bi", "2a", 0, 0, 0.3671], ["Sb", "2b", 0.5, 0, 0.9729]], "relaxed_in": "r²SCAN+rVV10", "starting_structure": "a calculated one from the Open Quantum Materials Database"}, "values": {"mean_charges_e": {"Na": 0.81, "Au": -0.71, "Bi": -0.92, "Sb": -0.92}, "mean_basin_volumes_Å3": {"Na": 10.5, "Au": 34.1, "Bi": 48.2, "Sb": 46.2}}, "ground_state": {"method": "r²SCAN+rVV10", "program": "our DFT code", "energy_above_hull_meV_per_atom": 2, "magnetic_order": "none"}, "run_times": {"this_property": ["Our DFT code, r²SCAN+rVV10 single point with Bader charges (8 atoms, 192 k-points): 34 s on 4 vCPUs (Intel Xeon)."]}}